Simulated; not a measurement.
{"formula": "RbHfH2Cl8", "space_group": "P-1", "property": "refractive index and optical absorption", "method": {"name": "r²SCAN+rVV10 by independent particles, moved to HSE06's gap, without excitons, local fields, phonons or spin–orbit coupling", "program": "dft", "known_error": "We have no test on magnets, and in our tests on 54 other crystals with direct gaps over 1.2 eV, it missed the refractive index measured below the gap by 3% on average."}, "notes": ["In a magnet one shift for all transitions is crude, and those within an ion's own shell, which colour many such crystals, are missing. Local fields would lower the index and the absorption most for light polarised perpendicular to its layers. In our tests on four layered semiconductors, that index less the one within the layers was 0.2 to 0.6 too high, so a large birefringence may be half the real one, and a small one many times too small or of the wrong sign.", "The onsets share the error of HSE06's gap. We have no test on such magnets, and in our tests on 44 magnetic insulators of 3d metals HSE06 missed the measured gap by 0.7 eV on average.", "Coordinates of k are in the reciprocal axes of the conventional cell.", "The remaining notes are on the crystal's structure and ground state.", "Where the moments lie on non-metals, the gap in r²SCAN+rVV10 can be far narrower than a hybrid functional's.", "r²SCAN+rVV10 can choose the wrong magnetic order, or give one to a crystal that really has none."], "caution": "The crystal's structure or ground state is in some doubt; see the notes after the results.", "values": {"refractive_index_at_long_wavelengths": 1.8, "electronic_permittivity": 3.27, "refractive_index_at_589_nm": 2.07, "refractive_index_at_589_nm_by_polarisation": {"at 19° from b": 1.71, "at 7° from c": 1.84, "nearly perpendicular to the bc plane": 2.56}, "birefringence_at_long_wavelengths": 0.348, "birefringence_at_589_nm": 0.851, "abbe_number": null, "onset_of_direct_absorption_at_1_per_μm_eV": 1.96, "onset_above_band_gap_eV": 0.12, "onset_of_direct_absorption_at_10_per_μm_eV": 2.11, "direct_absorption_at_589_nm_per_μm": 9.9, "efficiency_of_an_ideal_solar_cell_0.5_μm_thick_by_direct_absorption_percent": 21.7}, "structure": {"cell": {"a": 6.201, "b": 7.184, "c": 8.762, "alpha": 67.75, "beta": 68.75, "gamma": 72.67}, "sites": [["Rb", "1a", 0, 0, 0], ["Hf", "1g", 0, 0.5, 0.5], ["H", "2i", 0.3175, 0.0702, 0.3306], ["Cl", "2i", 0.2441, 0.5472, 0.2077], ["Cl", "2i", 0.175, 0.1354, 0.5691], ["Cl", "2i", 0.2953, 0.5676, 0.5966], ["Cl", "2i", 0.3998, 0.0301, 0.1837]], "relaxed_in": "r²SCAN+rVV10", "starting_structure": "a calculated one from the Alexandria database"}, "ground_state": {"method": "r²SCAN+rVV10", "program": "dft", "energy_above_hull_meV_per_atom": 92, "magnetic_order": "ferromagnetic", "kind_of_order_is_decided_in_this_method": false}, "notes_on_the_results": {"notes": ["Every transition is moved up by 0.84 eV, which makes the least direct gap 1.96 eV, as in HSE06. The band gap in HSE06 is 1.85 eV, and without a phonon or the flip of a spin nothing is absorbed between the two.", "The transition across r²SCAN+rVV10's least direct gap, at a point near k = (0.45, 0.15, −0.26), is weak: its Kane energy 2|p|²/m is 0.03 eV, as a mean over polarisations. No transition at that point up to 3.0 eV higher has a mean Kane energy of 1 eV.", "Some polarisation reaches 1 per μm at 1.96 eV, and at 2.35 eV all of them do, a spread of 0.39 eV. The first polarisation lies at 39° from a and the last at 29° from c, 85° apart.", "Up to 9 eV, the mean ε₂, smoothed by 0.1 eV, has peaks of 2.2 at 2.5 eV, 0.77 at 4.7 eV and 3.9 at 6.1 eV.", "Light of 589 nm lies above the direct gap, so the index there is the real part of a complex one, which we haven't tested and which can change fast with the wavelength. The mean index doesn't rise from 656 nm to 486, where it is 2.06 and 1.81, so it has no Abbe number.", "The mean indices, the absorption, its onsets and the efficiency are from n and k averaged over the three principal polarisations, whose permittivities are the eigenvalues of the complex tensor. The electronic permittivity is the mean of those eigenvalues in the static limit, and so needn't be the mean index squared. At 589 nm the three polarisations have indices of 1.77, 1.92 and 2.53, and coefficients 4πk/λ of 1.2, 3.8 and 25 per μm. The principal polarisations aren't all linear here, so their indices differ from those of linear ones, which give the birefringence. The onsets that are given for single polarisations are for linear ones, which needn't be these. Where the polarisations differ much, a real film or powder can be far from their mean, depending on its grains' size and orientation.", "Sunlight (AM1.5G) offers 18.3 mA/cm² above the band gap of 1.85 eV, of which a film 500 nm thick on a mirror, with no reflection at its front, absorbs 15.2 by direct transitions. With only the radiative loss of a perfect absorber with that gap, a film's efficiency would be 21.7%.", "The remaining notes are on the crystal's structure and ground state.", "The crystal's relaxation moved far from the starting structure.", "The magnetic order is undecided, since the lowest states are too close to rank with confidence."]}, "run_times": {"this_property": ["HSE06 single point with band energies (12 atoms, 24 k-points, bands at 6 k-points, spin-polarised): 59 s on 16 vCPUs (Intel Xeon).", "r²SCAN+rVV10 single point with independent-particle optics (12 atoms, 144 k-points, 72-point k-mesh for the optics, 112 bands, k·p interpolation between the k-points, spin-polarised): 91 s on 16 vCPUs (Intel Xeon).", "r²SCAN+rVV10 single point with independent-particle optics (12 atoms, 144 k-points, 1 k-point for the optics, 24 empty bands, spin-polarised): 71 s on 16 vCPUs (Intel Xeon).", "Together these used 59 vCPU-minutes."]}}